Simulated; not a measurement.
{"formula": "Ca3PtIn3Ge2", "space_group": "P-62m", "property": "plasma frequency and Fermi velocity", "method": {"name": "r²SCAN", "program": "The DFT code and BoltzTraP2 26.3.1", "known_error": "In our tests on 28 metals, its plasma frequencies missed the measured ones by 13% in the median and were mostly too high, most of all in the magnets Fe and FeSn, at 1.7 and 2.6 times the measured."}, "notes": ["BoltzTraP2 interpolated the bands from 96 irreducible k-points. The sums over the Fermi surface are at 300 K, without spin–orbit coupling. The plasma frequency is Drude's, unscreened. All electrons are taken to have one mean free path λ, which isn't calculated. Correlations that make electrons heavier are left out."], "structure": {"cell": {"a": 7.339, "c": 4.414}, "sites": [["Ca", "3f", 0.4153, 0, 0], ["Pt", "1a", 0, 0, 0], ["In", "3g", 0.7557, 0, 0.5], ["Ge", "2d", "1/3", "2/3", 0.5]], "relaxed_in": "r²SCAN", "starting_structure": "a calculated one from the Open Quantum Materials Database"}, "values": {"plasma_frequency_eV": 3.23, "rms_fermi_velocity_1e5_m_per_s": 6.03, "resistivity_times_mean_free_path_1e-16_ohm_m2": 30.6, "lowest_plasma_frequency_eV": 3.18, "highest_plasma_frequency_eV": 3.32, "resistivity_times_mean_free_path_along_best_axis_1e-16_ohm_m2": 26.1, "resistivity_times_mean_free_path_along_worst_axis_1e-16_ohm_m2": 33.5}, "ground_state": {"method": "r²SCAN", "program": "dft", "energy_above_hull_meV_per_atom": 0, "magnetic_order": "none"}, "notes_on_the_results": {"notes": ["The plasma frequency is 3.18 eV in the ab plane and 3.32 along c, with a root mean square of 3.23. On their own k-mesh, these sums have 0.25 states per eV and atom at the Fermi level.", "The resistivity times λ is 33.5 × 10⁻¹⁶ Ω m² in the ab plane and 26.1 along c, with a harmonic mean of 30.6."]}, "run_times": {"this_property": ["r²SCAN single point with band energies, 2 runs (9 atoms, 243 k-points): 24 s (bands at 48 k-points) and 30 s (bands at 96 k-points) on 4 vCPUs (AMD EPYC).", "r²SCAN single point with band energies (9 atoms, 243 k-points, bands at 320 k-points): 22 s on 16 vCPUs (AMD EPYC).", "BoltzTraP2, band interpolation and Boltzmann transport, 2 runs (9 atoms, 3 bands): 6 s (48 irreducible k-points) and 6 s (96 irreducible k-points) on 4 vCPUs (AMD EPYC).", "Together these used 10 vCPU-minutes."]}}